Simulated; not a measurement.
{"formula": "C5H4N4O", "space_group": "P2_1/c", "property": "refractive index and optical absorption", "method": {"name": "r²SCAN+rVV10 by independent particles, moved to HSE06's gap, without excitons, local fields, phonons or spin–orbit coupling", "program": "dft", "known_error": "In our tests on three crystals of molecules or rare-gas atoms the refractive index was 6 to 9% too high, partly because their relaxed cells are denser than the measured ones."}, "notes": ["Local fields, which are strong in a molecule or a molecular ion, would lower the index most along its bonds, and can halve the birefringence, though they hardly changed a carbonate's.", "The onsets rest on HSE06's gap, which is too narrow in such crystals, and leave out excitons, which lower a real edge and so take back much of that error, or reverse it. In our two tests, that gap lay 0.3 and 0.4 eV above the measured edge of absorption.", "Coordinates of k are in the reciprocal axes of the conventional cell.", "The remaining notes are on the crystal's structure and ground state.", "In a crystal of molecules, the gap in r²SCAN+rVV10 was typically 35 to 45% narrower than by G₀W₀ in our tests."], "caution": "The crystal's structure or ground state is in some doubt; see the notes after the results.", "values": {"refractive_index_at_long_wavelengths": 1.87, "electronic_permittivity": 3.48, "refractive_index_at_589_nm": 1.93, "refractive_index_at_589_nm_by_polarisation": {"at 17° from a": 1.62, "along b": 1.96, "at 22° from c": 2.16}, "birefringence_at_long_wavelengths": 0.473, "birefringence_at_589_nm": 0.541, "abbe_number": 18, "onset_of_direct_absorption_at_1_per_μm_eV": 4.24, "onset_above_band_gap_eV": 0.03, "onset_of_direct_absorption_at_10_per_μm_eV": 4.3, "direct_absorption_at_589_nm_per_μm": 0, "efficiency_of_an_ideal_solar_cell_0.5_μm_thick_by_direct_absorption_percent": 0.0}, "structure": {"cell": {"a": 3.67, "b": 20.728, "c": 6.986, "beta": 95.22}, "sites": [["C", "4e", 0.0481, 0.0867, 0.0902], ["C", "4e", 0.0926, 0.0557, 0.2661], ["C", "4e", 0.1909, 0.1488, 0.0662], ["C", "4e", 0.2862, 0.0901, 0.4143], ["C", "4e", 0.415, 0.1519, 0.3746], ["H", "4e", 0.0203, 0.5082, 0.2111], ["H", "4e", 0.1031, 0.5646, 0.5328], ["H", "4e", 0.1505, 0.1723, 0.9275], ["H", "4e", 0.3948, 0.7412, 0.3589], ["O", "4e", 0.2228, 0.7256, 0.9179], ["N", "4e", 0.3871, 0.0761, 0.6033], ["N", "4e", 0.3761, 0.1825, 0.206], ["N", "4e", 0.4162, 0.6713, 0.955], ["N", "4e", 0.4318, 0.6253, 0.8207]], "relaxed_in": "r²SCAN+rVV10", "starting_structure": "a measured one from the Crystallography Open Database"}, "ground_state": {"method": "r²SCAN+rVV10", "program": "dft", "energy_above_hull_meV_per_atom": 407, "magnetic_order": "none"}, "notes_on_the_results": {"notes": ["Every transition is moved up by 0.84 eV, which makes the least direct gap 4.24 eV, as in HSE06. The band gap in HSE06 is 4.21 eV, and without phonons nothing is absorbed between the two.", "The transition across r²SCAN+rVV10's least direct gap, at a point near k = (0.5, 0.25, 0), is weak: its Kane energy 2|p|²/m is 0.32 eV, as a mean over polarisations. Several states lie at each end, and the Kane energy is summed over those at one end. The first transition at that point whose mean Kane energy is 1 eV or more lies 0.09 eV higher. But absorption is strong just above that gap, so the transition across the least direct gap doesn't describe the edge.", "The polarisations' onsets lie close together: their spread, from where one reaches 1 per μm to where all do, is 0.05 eV.", "Up to 11 eV, the mean ε₂, smoothed by 0.1 eV, has 5 peaks, of which the lowest in energy and the most prominent are 5.4 at 4.9 eV, 3.4 at 6.2 eV, 4.0 at 6.7 eV and 1.3 at 7.8 eV.", "The remaining notes are on the crystal's structure and ground state.", "Another structure of this formula, a measured one (COD 2214388) in space group P2_1/c too, made of separate C₅H₄ON₄ molecules whose atoms are bonded differently, lies 272 meV per atom below the crystal."]}, "run_times": {"this_property": ["HSE06 single point with band energies (56 atoms, 15 k-points, bands at 9 k-points): 31 s on 16 vCPUs (Intel Xeon).", "r²SCAN+rVV10 single point with independent-particle optics (56 atoms, 32 k-points, 231 bands, k·p interpolation between the k-points): 27 s on 16 vCPUs (AMD EPYC).", "r²SCAN+rVV10 single point with independent-particle optics (56 atoms, 32 k-points, 1 k-point for the optics, 78 empty bands): 28 s on 16 vCPUs (Intel Xeon).", "Together these used 23 vCPU-minutes."]}}